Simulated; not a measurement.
{"formula": "NbMnGe", "space_group": "Pnma", "property": "plasma frequency and Fermi velocity", "method": {"name": "r²SCAN", "program": "The DFT code and BoltzTraP2 26.3.1", "known_error": "In our tests on 28 metals, its plasma frequencies missed the measured ones by 13% in the median and were mostly too high, most of all in the magnets Fe and FeSn, at 1.7 and 2.6 times the measured."}, "notes": ["BoltzTraP2 interpolated the bands from 196 irreducible k-points. The sums over the Fermi surface are at 300 K, without spin–orbit coupling. The plasma frequency is Drude's, unscreened. All electrons are taken to have one mean free path λ, which isn't calculated. Correlations that make electrons heavier are left out.", "These are the figures of the magnetic order that is given, and can change much with that order.", "The remaining notes are on the crystal's structure and ground state.", "r²SCAN can give a metal moments that are too large, or that the real one lacks, and can choose the wrong order."], "caution": "The crystal's structure or ground state is in some doubt; see the notes after the results.", "structure": {"cell": {"a": 6.456, "b": 3.63, "c": 7.712}, "sites": [["Nb", "4c", 0.0412, 0.25, 0.1773], ["Mn", "4c", 0.1368, 0.25, 0.5631], ["Ge", "4c", 0.2559, 0.25, 0.8715]], "relaxed_in": "r²SCAN", "starting_structure": "a calculated one from the Open Quantum Materials Database"}, "values": {"plasma_frequency_eV": 2.59, "rms_fermi_velocity_1e5_m_per_s": 2.77, "resistivity_times_mean_free_path_1e-16_ohm_m2": 21.9, "lowest_plasma_frequency_eV": 2.38, "highest_plasma_frequency_eV": 2.76, "resistivity_times_mean_free_path_along_best_axis_1e-16_ohm_m2": 19.8, "resistivity_times_mean_free_path_along_worst_axis_1e-16_ohm_m2": 26.0, "spin_polarisation_of_current_percent": -12}, "ground_state": {"method": "r²SCAN", "program": "dft", "energy_above_hull_meV_per_atom": 16, "magnetic_order": "ferromagnetic", "kind_of_order_is_decided_in_this_method": false}, "notes_on_the_results": {"notes": ["The plasma frequency is 2.76 eV along c, 2.61 along b and 2.38 along a, with a root mean square of 2.59.", "The resistivity times λ is 19.8 × 10⁻¹⁶ Ω m² along c, 21.0 along b and 26.0 along a, with a harmonic mean of 21.9.", "The mean plasma frequency is 1.72 eV for the majority spin and 1.94 eV for the minority spin, which add in squares. In these sums the two spins have 0.29 and 0.22 states per eV and atom, with root-mean-square velocities of 2.43 and 3.16 × 10⁵ m/s. With one relaxation time, the current's spin polarisation is 12%, in favour of the minority spin.", "The remaining notes are on the crystal's structure and ground state.", "The crystal lies 16 meV per atom above another structure of this formula, in space group P-62m.", "The magnetic order is undecided, since the lowest states are too close to rank with confidence."]}, "run_times": {"this_property": ["r²SCAN single point with band energies, 3 runs (12 atoms, 480 k-points, spin-polarised): from 18 s (bands at 84 k-points) to 34 s (bands at 196 k-points) on 16 vCPUs (AMD EPYC), summing to 83 s.", "BoltzTraP2, band interpolation and Boltzmann transport, 2 runs (12 atoms, 12 bands): 4 s (84 irreducible k-points) and 4 s (196 irreducible k-points) on 4 vCPUs (AMD EPYC).", "Together these used 23 vCPU-minutes."]}}